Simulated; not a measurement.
{"formula": "Sr3Fe2(SeO3)6", "space_group": "R-3c", "property": "refractive index and optical absorption", "method": {"name": "r²SCAN+U by independent particles, moved to HSE06's gap, without excitons, local fields, phonons or spin–orbit coupling", "program": "dft", "known_error": "We have no test on magnets, and in our tests on 54 other crystals with direct gaps over 1.2 eV, it missed the refractive index measured below the gap by 3% on average."}, "notes": ["In a magnet one shift for all transitions is crude, and those within an ion's own shell, which colour many such crystals, are missing.", "The onsets share the error of HSE06's gap. In our tests on 44 magnetic insulators of 3d metals, HSE06 missed the measured gap, mostly an edge of absorption, by 0.7 eV on average, and was usually too wide.", "Coordinates of k are in the reciprocal axes of the conventional cell.", "The remaining notes are on the crystal's structure and ground state.", "In our tests on oxides, the gap in r²SCAN with a U missed measured ones by 0.5 eV on average, and was about as often too wide as too narrow.", "r²SCAN+U can choose the wrong magnetic order, or give one to a crystal that really has none."], "values": {"refractive_index_at_long_wavelengths": 1.87, "electronic_permittivity": 3.49, "refractive_index_at_589_nm": 1.92, "refractive_index_at_589_nm_by_polarisation": {"across c": 1.96, "along c": 1.83}, "birefringence_at_long_wavelengths": 0.126, "birefringence_at_589_nm": 0.138, "abbe_number": 22, "onset_of_direct_absorption_at_1_per_μm_eV": 3.51, "onset_above_band_gap_eV": 0.01, "onset_of_direct_absorption_at_10_per_μm_eV": 3.69, "direct_absorption_at_589_nm_per_μm": 0, "efficiency_of_an_ideal_solar_cell_0.5_μm_thick_by_direct_absorption_percent": 1.2}, "structure": {"cell": {"a": 8.823, "c": 39.382}, "sites": [["Sr", "18e", 0.4124, 0, 0.25], ["Fe", "6a", 0, 0, 0.25], ["Fe", "6b", 0, 0, 0], ["Se", "36f", 0.0019, 0.2859, 0.8043], ["O", "36f", 0.0386, 0.1973, 0.0313], ["O", "36f", 0.0619, 0.2379, 0.3882], ["O", "36f", 0.0968, 0.2141, 0.2194]], "relaxed_in": "r²SCAN+U (U = 2.5 eV on Fe)", "starting_structure": "a calculated one from the Materials Project"}, "ground_state": {"method": "r²SCAN+U", "program": "dft", "energy_above_hull_meV_per_atom": 0, "magnetic_order": "ferrimagnetic"}, "notes_on_the_results": {"notes": ["Every transition is moved up by 0.93 eV, which makes the least direct gap 3.51 eV, as in HSE06. That is also its band gap, to within 0.02 eV.", "The transition across r²SCAN+U's least direct gap, at the zone-boundary point k = (0, 0.5, 1), is weak: its Kane energy 2|p|²/m is 0.10 eV, as a mean over polarisations (0.15 across c and 0.00 along c). Several states lie at each end, and the Kane energy is summed over those at one end. The first transition at that point whose mean Kane energy is 1 eV or more lies 1.96 eV higher.", "Some polarisation reaches 1 per μm at 3.51 eV, and at 3.63 eV all of them do, a spread of 0.12 eV. By axis, it is first reached at 3.51 eV across c and 3.63 eV along c. In between, the strongest absorption falls back to 1.3 per μm, at 3.62 eV.", "Up to 11 eV, the mean ε₂, smoothed, has peaks of 0.86 at 3.7 eV, 3.3 at 6.9 eV and 2.9 at 8.9 eV.", "The remaining notes are on the crystal's structure and ground state.", "Its opposed Fe moments are equal, as in an antiferromagnet, and it counts as ferrimagnetic only because no symmetry relates their sites."]}, "run_times": {"this_property": ["HSE06 single point with band energies (58 atoms, 4 k-points, bands at 3 k-points, spin-polarised): 84 s on 32 vCPUs (AMD EPYC).", "r²SCAN+U single point with independent-particle optics, 2 runs (58 atoms, 64 k-points, spin-polarised): 3.6 min (1 k-point for the optics, 143 empty bands) and 1.8 h (233 empty bands) on 16 vCPUs (AMD EPYC).", "Together these used 30 vCPU-hours."]}}